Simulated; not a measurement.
{"series": "Responses to fields and strains: ZrO2 with 1 X on cation sites, 1 anion vacancy and 2 uncompensated anion vacancies, in a cell of 32 formula units, stress-free", "what_changes": "the element X", "about": "These values are gathered from the members' own records, and the series may have further members that aren't given here. A pair of members is compared in the methods that have both. The methods disagree on it if two put it in opposite orders, each by more than any stated margin, and it's otherwise too close to tell if one is within that margin. Signs are counted likewise. A percentage is null where the mean size is within the margin. Agreement between methods doesn't show that they're right.", "quantities": [{"quantity": "the polar phase's mean static permittivity", "methods_and_checks": ["DFT, for one domain at 0 K, from structures that the learned potential PET-MAD proposed. Each functional has its own relaxations. Against measurements, the static permittivity of stress-free cells in r²SCAN+rVV10 had errors of −31 to +145% (8 values) in HfO2 and its alloys and −11 to +27% (6 values) in ZrO2 and its alloys."], "agreement": {"margin": 0.3, "all methods": {"on_each_pair's_order": {"agree": 2, "disagree": 0, "too_close_to_tell": 1}}, "r²SCAN against r²SCAN+rVV10": {"on_each_pair's_order": {"agree": 2, "disagree": 0, "too_close_to_tell": 1}, "mean_difference": 0.7, "mean_absolute_difference_as_percent_of_the_mean_size": 2.7}, "PBEsol against r²SCAN+rVV10": {"on_each_pair's_order": {"agree": 2, "disagree": 0, "too_close_to_tell": 1}, "mean_difference": 1.43, "mean_absolute_difference_as_percent_of_the_mean_size": 5.5}, "LDA against r²SCAN+rVV10": {"on_each_pair's_order": {"agree": 2, "disagree": 0, "too_close_to_tell": 1}, "mean_difference": 0.133, "mean_absolute_difference_as_percent_of_the_mean_size": 0.5}, "HSE06 against r²SCAN+rVV10": {"on_each_pair's_order": {"agree": 2, "disagree": 0, "too_close_to_tell": 1}, "mean_difference": -0.367, "mean_absolute_difference_as_percent_of_the_mean_size": 1.4}}}, {"quantity": "the polar phase's e33, in C/m²", "methods_and_checks": ["DFT, for one domain at 0 K, from structures that the learned potential PET-MAD proposed. Each functional has its own relaxations. Signs are for an axis along the polarisation, as counted from the fluorite structure. This quantity wasn't checked against measurements in HfO2 or ZrO2."], "agreement": {"margin": 0.015, "all methods": {"on_each_pair's_order": {"agree": 2, "disagree": 1}}, "r²SCAN against r²SCAN+rVV10": {"on_each_pair's_order": {"agree": 3, "disagree": 0}, "mean_difference": 0.277, "mean_absolute_difference_as_percent_of_the_mean_size": 15.7}, "PBEsol against r²SCAN+rVV10": {"on_each_pair's_order": {"agree": 2, "disagree": 0, "too_close_to_tell": 1}, "mean_difference": 0.0933, "mean_absolute_difference_as_percent_of_the_mean_size": 5.3}, "LDA against r²SCAN+rVV10": {"on_each_pair's_order": {"agree": 2, "disagree": 1}, "mean_difference": -0.273, "mean_absolute_difference_as_percent_of_the_mean_size": 15.5}, "HSE06 against r²SCAN+rVV10": {"on_each_pair's_order": {"agree": 3, "disagree": 0}, "mean_difference": 0.46, "mean_absolute_difference_as_percent_of_the_mean_size": 26.1}}}, {"quantity": "the polar phase's d33 with its plane clamped, in pm/V", "methods_and_checks": ["DFT, for one domain at 0 K, from structures that the learned potential PET-MAD proposed. Each functional has its own relaxations. Signs are for an axis along the polarisation, as counted from the fluorite structure. This quantity wasn't checked against measurements in HfO2 or ZrO2."], "agreement": {"margin": 0.05, "all methods": {"on_each_pair's_order": {"agree": 2, "disagree": 0, "too_close_to_tell": 1}}, "r²SCAN against r²SCAN+rVV10": {"on_each_pair's_order": {"agree": 3, "disagree": 0}, "mean_difference": 0.867, "mean_absolute_difference_as_percent_of_the_mean_size": 17.3}, "PBEsol against r²SCAN+rVV10": {"on_each_pair's_order": {"agree": 3, "disagree": 0}, "mean_difference": 0.0933, "mean_absolute_difference_as_percent_of_the_mean_size": 1.9}, "LDA against r²SCAN+rVV10": {"on_each_pair's_order": {"agree": 2, "disagree": 0, "too_close_to_tell": 1}, "mean_difference": -0.837, "mean_absolute_difference_as_percent_of_the_mean_size": 16.7}, "HSE06 against r²SCAN+rVV10": {"on_each_pair's_order": {"agree": 3, "disagree": 0}, "mean_difference": 1.56, "mean_absolute_difference_as_percent_of_the_mean_size": 31.1}}}, {"quantity": "the tetragonal phase's mean static permittivity", "methods_and_checks": ["DFT, for one domain at 0 K, from structures that the learned potential PET-MAD proposed. Each functional has its own relaxations. Against measurements, the static permittivity of stress-free cells in r²SCAN+rVV10 had errors of −31 to +145% (8 values) in HfO2 and its alloys and −11 to +27% (6 values) in ZrO2 and its alloys."], "agreement": {"margin": 0.4, "all methods": {"on_each_pair's_order": {"agree": 0, "disagree": 3}}, "r²SCAN against r²SCAN+rVV10": {"on_each_pair's_order": {"agree": 1, "disagree": 1, "too_close_to_tell": 1}, "mean_difference": 2.4, "mean_absolute_difference_as_percent_of_the_mean_size": 16.7}, "PBEsol against r²SCAN+rVV10": {"on_each_pair's_order": {"agree": 1, "disagree": 1, "too_close_to_tell": 1}, "mean_difference": 1.23, "mean_absolute_difference_as_percent_of_the_mean_size": 9.6}, "LDA against r²SCAN+rVV10": {"on_each_pair's_order": {"agree": 2, "disagree": 0, "too_close_to_tell": 1}, "mean_difference": -5.37, "mean_absolute_difference_as_percent_of_the_mean_size": 11.5}, "HSE06 against r²SCAN+rVV10": {"on_each_pair's_order": {"agree": 0, "disagree": 2, "too_close_to_tell": 1}, "mean_difference": -3.83, "mean_absolute_difference_as_percent_of_the_mean_size": 16.6}}}, {"quantity": "the monoclinic phase's mean static permittivity"}]}